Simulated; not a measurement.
{"formula": "Cu2ZnGeS4", "space_group": "I-4", "property": "each d shell's own U and V, and the gap and moments with them", "method": {"name": "linear response for U and V, starting from the crystal as relaxed in r²SCAN", "program": "dft", "settings": {"element": "Cu"}, "run_in": "PBEsol+U+V", "as_run": ["Linear response in the DFT code, in PBEsol, gives this crystal no U. Cu has a full d shell, with every orbital at least 96% filled, and a full shell barely responds to a shift of its levels, so that a U from it would mean nothing."], "in_general": "U, the repulsion within a d shell, and V, that with the ligands' p shells, come from their occupations' response to shifted levels, self-consistently in PBEsol, on the ground state's structure and magnetic order. A U belongs to its functional and orbitals, here the 2+ ions'. Gaps missed measured ones by 0.7 eV on average. A 3d oxide's valence top can be falsely O p, as in LiCoO₂. The DFT code calculates the states, their responses and each U and V. Our own scripts take means, gaps and orbitals' shares from its outputs, and the middle of any V that it gives only as a range."}, "values": {"mean_U_by_linear_response_in_eV": null, "mean_V_to_the_ligands_by_linear_response_in_eV": null, "band_gap_by_PBEsol+U+V_in_eV": null, "largest_moment_of_an_atom_by_PBEsol+U+V_in_μB": null, "d_share_of_the_valence-band_top_by_PBEsol+U+V_in_%": null}, "structure": {"cell": {"a": 5.308, "c": 10.526}, "sites": [["Cu", "2a", 0, 0, 0], ["Cu", "2c", 0, 0.5, 0.25], ["Zn", "2b", 0, 0, 0.5], ["Ge", "2d", 0, 0.5, 0.75], ["S", "8g", 0.2423, 0.2501, 0.8729]], "relaxed_in": "r²SCAN", "starting_structure": "a calculated one from the Materials Cloud three-dimensional crystals database, as copied in the data set Massive Atomic Diversity"}, "notes_on_the_results": {"notes": ["Linear response in the DFT code, in PBEsol, gives this crystal no U. Cu has a full d shell, with every orbital at least 96% filled, and a full shell barely responds to a shift of its levels, so that a U from it would mean nothing."]}, "run_times": {"this_calculation": ["PBEsol+U+V ground state (8 atoms, 3×3×3 k-mesh): 2 s on 16 vCPUs (Intel Xeon)."]}}